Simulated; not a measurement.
{"formula": "CeNiC2", "space_group": "Amm2", "property": "magnetic moments under pressure", "method": {"name": "r²SCAN, from cells of slightly less and more volume with the shape and atoms relaxed, at 0 K", "program": "dft", "known_error": "In our tests of r²SCAN on three strongly magnetic metals, the net moment's fall with pressure was within 12% of the measured one in two of them, but three times too small in YFe₂, and in 29 crystals whose d ln m/d ln V was 1 or more, another meta-GGA found no magnetic order in half, and typically differed by a factor of two in the rest."}, "notes": ["The remaining notes are on the crystal's structure and ground state.", "r²SCAN leaves the 4f electron of trivalent Ce at the Fermi level, which can make an insulator a metal. A partly filled 4f shell has several states in r²SCAN, and a calculation can end in one that is up to 0.1 eV per atom above the lowest.", "r²SCAN can give a metal moments that are too large, or that the real one lacks, and can choose the wrong order."], "caution": "The crystal's structure or ground state is in some doubt; see the notes after the results.", "values": {"log_moment_slope_with_log_volume": 1.57, "hydrostatic_bulk_modulus_GPa": 134}, "structure": {"cell": {"a": 3.87, "b": 4.506, "c": 6.047}, "sites": [["Ce", "2a", 0, 0, 0], ["Ni", "2b", 0.5, 0, 0.3943], ["C", "4e", 0.5, 0.1524, 0.7036]], "relaxed_in": "r²SCAN", "starting_structure": "a calculated one from the Materials Project"}, "ground_state": {"method": "r²SCAN", "program": "dft", "energy_above_hull_meV_per_atom": 0, "magnetic_order": "antiferromagnetic", "kind_of_order_is_decided_in_this_method": false}, "notes_on_the_results": {"notes": ["With 2% less and more volume (steps of 0.02 in ln V), and the shape and atoms relaxed, in the same magnetic order, the pressure changes by +2.81 and −2.56 GPa, which is a bulk modulus of 134 GPa. Each 1% of volume changes a by 0.51%, b by 0.21% and c by 0.28%.", "The integral of the spin density's size, which is 0.24 μB per atom, changes by −3.25% when squeezed and by +3.03% when stretched, so d ln m/d ln V is 1.57.", "The remaining notes are on the crystal's structure and ground state.", "Learned potentials relaxed some other structures of this formula and put them higher, and DFT didn't calculate them, so one may still be lower.", "The magnetic order is undecided, since the states that were compared may fill their orbitals differently."]}, "run_times": {"this_property": ["r²SCAN relaxation in a fixed cell, 6 runs (8 atoms, 1,008 k-points, spin-polarised): from 54 s (1 step) to 3.5 min (6 steps) on 16 vCPUs (AMD EPYC), summing to 11 min."]}}